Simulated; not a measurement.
{"series": "Exchange of Et in TaEt5 with a co-reactant, in the gas", "what_changes": "the co-reactant", "about": "These values are gathered from the members' own records, and the series may have further members that aren't given here. A pair of members is compared in the methods that have both. The methods disagree on it if two put it in opposite orders, each by more than any stated margin, and it's otherwise too close to tell if one is within that margin. Signs are counted likewise. A percentage is null where the mean size is within the margin. Agreement between methods doesn't show that they're right.", "quantities": [{"quantity": "the reaction's enthalpy at 298 K, in kJ/mol", "methods_and_checks": ["Single points, in Gaussian bases, on PBE0-D3(BJ) structures, with shared vibrational and spin–orbit terms. CCSD(T) is in a triple-zeta basis, with MP2's correction to quadruple zeta. A member may never have been made. The check that follows covers only the members that are marked as within it. On 30 measured exchange enthalpies (nearly all the mean, per ligand, of replacing all of a centre's halides, methyls or hydrides with HF or water), ωB97M-V is off by a mean of 5 kJ/mol (11%), and passes the marks that were set beforehand."], "members": [{"member": "HF, which leaves F on the centre and gives H–Et", "note": "It's within the check.", "ωB97M-V": -217.2, "PBE0-D3(BJ)": -213.2, "r²SCAN-D4": -230.0, "ωB97M(2)": -212.3, "CCSD(T)": -213.2}, {"member": "NH3, which leaves NH2 on the centre and gives H–Et", "ωB97M-V": -109.7, "PBE0-D3(BJ)": -110.3, "r²SCAN-D4": -116.3, "ωB97M(2)": -108.5, "CCSD(T)": -112.2}, {"member": "H2O, which leaves OH on the centre and gives H–Et", "ωB97M-V": -172.0, "PBE0-D3(BJ)": -168.9, "r²SCAN-D4": -182.0, "ωB97M(2)": -170.2, "CCSD(T)": -173.4}, {"member": "H2S, which leaves SH on the centre and gives H–Et", "ωB97M-V": -130.2, "PBE0-D3(BJ)": -137.0, "r²SCAN-D4": -136.1, "ωB97M(2)": -136.0, "CCSD(T)": -133.9}], "agreement": {"margin": 4.0, "all methods": {"on_each_member's_sign": {"agree": 4, "disagree": 0}, "on_each_pair's_order": {"agree": 6, "disagree": 0}}, "PBE0-D3(BJ) against ωB97M-V": {"on_each_member's_sign": {"agree": 4, "disagree": 0}, "on_each_pair's_order": {"agree": 6, "disagree": 0}, "mean_difference": -0.075, "mean_absolute_difference_as_percent_of_the_mean_size": 2.3, "mean_absolute_difference_in_changes_between_members_as_percent_of_their_mean_size": 9.9}, "r²SCAN-D4 against ωB97M-V": {"on_each_member's_sign": {"agree": 4, "disagree": 0}, "on_each_pair's_order": {"agree": 6, "disagree": 0}, "mean_difference": -8.83, "mean_absolute_difference_as_percent_of_the_mean_size": 5.6, "mean_absolute_difference_in_changes_between_members_as_percent_of_their_mean_size": 6.6}, "ωB97M(2) against ωB97M-V": {"on_each_member's_sign": {"agree": 4, "disagree": 0}, "on_each_pair's_order": {"agree": 6, "disagree": 0}, "mean_difference": 0.525, "mean_absolute_difference_as_percent_of_the_mean_size": 2.2, "mean_absolute_difference_in_changes_between_members_as_percent_of_their_mean_size": 9.0}, "CCSD(T) against ωB97M-V": {"on_each_member's_sign": {"agree": 4, "disagree": 0}, "on_each_pair's_order": {"agree": 6, "disagree": 0}, "mean_difference": -0.9, "mean_absolute_difference_as_percent_of_the_mean_size": 1.8, "mean_absolute_difference_in_changes_between_members_as_percent_of_their_mean_size": 6.6}}}, {"quantity": "the saddle point's enthalpy over the separate reactants at 298 K, in kJ/mol", "methods_and_checks": ["Single points, in Gaussian bases, on PBE0-D3(BJ) structures, with shared vibrational and spin–orbit terms. CCSD(T) is in a triple-zeta basis, with MP2's correction to quadruple zeta. A member may never have been made. The check that follows covers only the members that are marked as within it. A check on 9 measured activation energies (of β-hydride elimination from alkyls of B, Al and Ga, and of the decay of SiH4, Si2H6 and GeH4) missed its marks, as only 5 gave a saddle in PBE0. With ωB97M-V added for such saddles, 9 of the same cases give one, and ωB97M-V is off by a mean of 10 kJ/mol (6.3%), and most on Si2H6, whose saddle lies under its products. Its changes between like molecules are 83% off, and too few are clear for a verdict. Any complex of the two reactants isn't calculated here. Where a Lewis acid meets a base such as NH3 or H2O, the barrier from their complex can be higher by 100 kJ/mol or more."], "members": [{"member": "HF, which leaves F on the centre and gives H–Et", "note": "The saddle lies below the separate reactants, which first bind to each other.", "ωB97M-V": -11.9, "PBE0-D3(BJ)": -6.9, "r²SCAN-D4": -19.7, "ωB97M(2)": -7.0, "CCSD(T)": -3.1}, {"member": "NH3, which leaves NH2 on the centre and gives H–Et", "ωB97M-V": 39.9, "PBE0-D3(BJ)": 30.6, "r²SCAN-D4": 29.5, "ωB97M(2)": 42.0, "CCSD(T)": 39.3}, {"member": "H2O, which leaves OH on the centre and gives H–Et", "ωB97M-V": 13.5, "PBE0-D3(BJ)": 13.8, "r²SCAN-D4": 4.8, "ωB97M(2)": 16.1, "CCSD(T)": 16.6}, {"member": "H2S, which leaves SH on the centre and gives H–Et", "ωB97M-V": 25.2, "PBE0-D3(BJ)": 14.9, "r²SCAN-D4": 15.9, "ωB97M(2)": 21.9, "CCSD(T)": 22.0}], "agreement": {"margin": 4.0, "all methods": {"on_each_member's_sign": {"agree": 3, "disagree": 0, "too_close_to_tell": 1}, "on_each_pair's_order": {"agree": 5, "disagree": 0, "too_close_to_tell": 1}}, "PBE0-D3(BJ) against ωB97M-V": {"on_each_member's_sign": {"agree": 4, "disagree": 0}, "on_each_pair's_order": {"agree": 5, "disagree": 0, "too_close_to_tell": 1}, "mean_difference": -3.57, "mean_absolute_difference_as_percent_of_the_mean_size": 27.5, "mean_absolute_difference_in_changes_between_members_as_percent_of_their_mean_size": 33.2}, "r²SCAN-D4 against ωB97M-V": {"on_each_member's_sign": {"agree": 4, "disagree": 0}, "on_each_pair's_order": {"agree": 6, "disagree": 0}, "mean_difference": -9.05, "mean_absolute_difference_as_percent_of_the_mean_size": 40.0, "mean_absolute_difference_in_changes_between_members_as_percent_of_their_mean_size": 5.0}, "ωB97M(2) against ωB97M-V": {"on_each_member's_sign": {"agree": 4, "disagree": 0}, "on_each_pair's_order": {"agree": 6, "disagree": 0}, "mean_difference": 1.58, "mean_absolute_difference_as_percent_of_the_mean_size": 14.3, "mean_absolute_difference_in_changes_between_members_as_percent_of_their_mean_size": 15.0}, "CCSD(T) against ωB97M-V": {"on_each_member's_sign": {"agree": 3, "disagree": 0, "too_close_to_tell": 1}, "on_each_pair's_order": {"agree": 6, "disagree": 0}, "mean_difference": 2.03, "mean_absolute_difference_as_percent_of_the_mean_size": 17.3, "mean_absolute_difference_in_changes_between_members_as_percent_of_their_mean_size": 23.8}}}]}